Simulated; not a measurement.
{"formula": "Ca8Si11", "space_group": "Imm2", "property": "band gap", "method": {"name": "HSE06, without phonons or spin–orbit coupling", "program": "dft", "known_error": "In our tests HSE06 closed several narrow gaps, of up to 0.3 eV, and an optical one of 0.75 eV. A zero can also be false where the real crystal has a lower symmetry."}, "values": {"band_gap_eV": 0.0}, "structure": {"cell": {"a": 4.434, "b": 7.831, "c": 24.488}, "sites": [["Ca", "2a", 0, 0, 0], ["Ca", "2a", 0, 0, 0.2706], ["Ca", "2b", 0, 0.5, 0.0021], ["Ca", "2b", 0, 0.5, 0.2737], ["Ca", "4d", 0, 0.249, 0.1426], ["Ca", "4d", 0, 0.2495, 0.8693], ["Si", "2a", 0, 0, 0.3984], ["Si", "2a", 0, 0, 0.5904], ["Si", "2a", 0, 0, 0.687], ["Si", "2b", 0, 0.5, 0.4024], ["Si", "2b", 0, 0.5, 0.6819], ["Si", "4d", 0, 0.2455, 0.4569], ["Si", "4d", 0, 0.2524, 0.7423], ["Si", "4d", 0, 0.277, 0.5533]], "relaxed_in": "r²SCAN", "starting_structure": "a guess, made by putting other elements into another crystal's structure, and relaxing or resizing it with learned potentials"}, "ground_state": {"method": "r²SCAN", "program": "dft", "energy_above_hull_meV_per_atom": 33, "band_gap_eV": 0.0, "magnetic_order": "none"}, "run_times": {"this_property": ["HSE06 single point with band energies (19 atoms, 48 k-points, bands at 11 k-points): 37 s on 32 vCPUs (AMD EPYC)."]}}